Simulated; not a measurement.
{"formula": "Cr(BF4)2", "space_group": "C2/c", "property": "magnetic ordering temperature, exchange couplings and magnons", "method": {"name": "r²SCAN+U (U = 1 eV on Cr) fit to collinear orders' energies, with a classical Monte Carlo", "program": "The DFT code and UppASD 6.0.2", "known_error": "On oxides and fluorides with a U it was mostly too low, and came within a quarter of the measured ordering temperature for 7 of 9 in our first test but only 1 of 11 in a second, where it gave 0.1 to 2 times the measured one, and it was far too high for a ferromagnetic iodide."}, "notes": ["These values belong to the calculated collinear order, which may well not be the real one, and another order would have others.", "The couplings are from the energies of collinear orders, with the relaxed crystal held. 16 runs were made, in cells of up to 44 atoms. The k-meshes have 24 to 48 points.", "The Curie–Weiss temperature is much rougher than an ordering temperature, and can have the wrong sign where couplings compete.", "A coupling's neighbours are the number of such pairs that an atom of its first site has, on average.", "With the same couplings, quantum spins S would have mean-field and Curie–Weiss temperatures (S + 1)/S times as large as these classical ones.", "With a U the couplings and magnons may still be too strong. Classical spins order too low, which can hide that in the temperature.", "The remaining notes are on the crystal's structure and ground state.", "In our tests on five chlorides and bromides, the gap in r²SCAN with a U was up to 1.5 eV too narrow. We have tested no fluoride, whose gap may be several eV too narrow.", "r²SCAN+U can choose the wrong magnetic order, or give one to a crystal that really has none."], "caution": "The crystal's structure or ground state is in some doubt; see the notes after the results.", "structure": {"cell": {"a": 9.441, "b": 6.618, "c": 9.23, "beta": 112.28}, "sites": [["Cr", "4e", 0, 0.2423, 0.25], ["B", "8f", 0.1963, 0.0189, 0.5624], ["F", "8f", 0.1377, 0.1749, 0.617], ["F", "8f", 0.1431, 0.0323, 0.3941], ["F", "8f", 0.1387, 0.4634, 0.3795], ["F", "8f", 0.1591, 0.1683, 0.1026]], "relaxed_in": "r²SCAN+U (U = 1 eV on Cr)", "starting_structure": "a calculated one from the Alexandria database"}, "values": {"curie_temperature_K": 2.2, "mean_field_temperature_K": 3.5, "curie_weiss_temperature_K": 3.5, "model_keeps_the_order": true, "magnon_bandwidth_meV": 1.1, "spin_wave_stiffness_meV_Å2": 1.2, "exchange_stiffness_pJ_per_m": 0.02, "mean_spins_with_what_they_induce_μB": {"Cr": 4.0}, "chief_couplings": [{"pair": "Cr–Cr", "distance_Å": 5.2, "neighbours": 2, "J_meV": -0.1}, {"pair": "Cr–Cr", "distance_Å": 5.62, "neighbours": 2, "J_meV": 0.19}, {"pair": "Cr–Cr", "distance_Å": 5.74, "neighbours": 2, "J_meV": 0.01}, {"pair": "Cr–Cr", "distance_Å": 5.76, "neighbours": 4, "J_meV": 0.17}, {"pair": "Cr–Cr", "distance_Å": 6.62, "neighbours": 2, "J_meV": 0.0}, {"pair": "Cr–Cr", "distance_Å": 7.75, "neighbours": 2, "J_meV": 0.0}]}, "ground_state": {"method": "r²SCAN+U", "program": "dft", "energy_above_hull_meV_per_atom": 11, "magnetic_order": "ferromagnetic", "kind_of_order_is_decided_in_this_method": false}, "notes_on_the_results": {"notes": ["They are fitted to E = −Σ J e·e over pairs of unit vectors, so a positive J favours parallel spins. There are 7 couplings, out to 9.2 Å, which take in those of longer bonds. Of the couplings, 1 is too small to tell from none, and taken as none. The fit has no separate term for 2 bonds within that reach. The fit misses the energies by 0.00 meV per spin, where those energies span 1.1 meV per spin.", "All of one atom's couplings add up to: Cr +0.90 meV.", "In the model this order is stable against every small turn, so no spiral, canting or other order lies lower.", "The magnons are from linear spin-wave theory without anisotropy. Their stiffness is the geometric mean of three principal values that run from 0.35 to 4.3 meV Å².", "The remaining notes are on the crystal's structure and ground state.", "The crystal lies 11 meV per atom above another structure of this formula, one from our own calculations in space group C2/m.", "The magnetic order is undecided, since the lowest states are too close to rank with confidence.", "The gap depends on the order: in r²SCAN+U and on the same k-points, another state, with opposed spins and no net moment, has a gap that is 0.08 eV wider."]}, "run_times": {"this_property": ["r²SCAN+U single point, 16 runs (spin-polarised): from 8 s (22 atoms, 48 k-points) to 51 s (44 atoms, 24 k-points) on 16 vCPUs (AMD EPYC), summing to 5.2 min.", "UppASD, classical Heisenberg Monte Carlo temperature scan with the model's ground state and spin waves (2 spins and 14 couplings per cell, supercells of some thousands of spins): 17 s on 16 vCPUs (AMD EPYC).", "Together these used 87 vCPU-minutes."]}}